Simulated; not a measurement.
{"formula": "ZnUSbO6", "space_group": "P-31c", "property": "Bader charges", "method": {"name": "r²SCAN+U (U = 1 eV on uranium), with Bader's analysis of the density", "program": "our DFT code", "known_error": "In our tests on over 100 crystals, our DFT code's and VASP's mean charges of an element differed by 0.01 e in the median, and by about 0.3 e at most, in perchlorates, where our DFT code's match a calculation with all the electrons."}, "notes": ["A Bader charge is not an oxidation state: in a salt it's usually smaller, and in an alloy it also counts how the atoms share the space.", "Our own script averages the atoms' charges, and gives any maximum of the density on a bond between two like atoms of a non-metal or metalloid to those atoms.", "The values leave out spin–orbit coupling.", "The remaining notes are on the crystal's structure and ground state.", "The ground state's moments on uranium are the spins alone, without the orbital moments that spin–orbit coupling brings. The real moments on uranium, and their order, may be quite different, or they may vanish.", "In our tests on UO₂, CeO₂ and CeF₃, the gap in r²SCAN+U was about 1 to 3 eV too narrow (against the measured gaps in Chen and Kaltsoyannis, J. Phys. Chem. C 126, 11426, 2022; Lukens et al., Chemical Science, 2023; and Itoh et al., Journal of Luminescence, 2009).", "With spin–orbit coupling a gap in r²SCAN+U is usually too narrow, so it needn't be nearer the real one than the gap without.", "r²SCAN+U can choose the wrong magnetic order, or give one to a crystal that really has none."], "values": {"mean_charges_e": {"Zn": 1.4, "U": 2.96, "Sb": 3.08, "O": -1.24}, "mean_basin_volumes_Å3": {"Zn": 8.6, "U": 15.5, "Sb": 8.8, "O": 13.0}}, "structure": {"cell": {"a": 5.191, "c": 9.507}, "sites": [["Zn", "2c", "1/3", "2/3", 0.25], ["U", "2b", 0, 0, 0], ["Sb", "2d", "2/3", "1/3", 0.25], ["O", "12i", 0.0168, 0.3495, 0.6331]], "relaxed_in": "r²SCAN+U (U = 1 eV on uranium)", "starting_structure": "a calculated one from the Alexandria database"}, "ground_state": {"method": "r²SCAN+U", "program": "our DFT code", "energy_above_hull_meV_per_atom": 13, "magnetic_order": "antiferromagnetic"}, "run_times": {"this_property": ["Our DFT code, r²SCAN+U single point with Bader charges (18 atoms, 196 k-points, spin-polarised): 30 s on 16 vCPUs (Intel Xeon)."]}}